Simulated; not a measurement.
{"formula": "La2I5Cl", "space_group": "Pm", "property": "relaxed structure and formation energy", "method": {"name": "r²SCAN+rVV10", "program": "our DFT code"}, "notes": ["A learned potential took the relaxation's first steps, and DFT finished it. No distortion of lower symmetry was looked for, except any that an order of spins or orbitals brings, so the crystal may be unstable against one.", "The values with spin–orbit coupling rest on a further run, with no atom moved. All the others leave it out. In our tests on six compounds, our DFT code and VASP differed by 0.01 eV per atom on average in the coupling's effect on the formation energy.", "The hull is built from a list of measured and predicted phases of these elements, in the same method. Most of those were relaxed by a learned potential and then loosely by DFT, which in a few left the potential's cell as it was.", "A label such as La1 counts that element's sites, in the structure's order.", "The formation energy is relative to double hcp La, solid I₂ and Cl₂ molecules.", "Our list of phases has no other structure of this formula, so none was compared.", "The gap of a halide in r²SCAN+rVV10 is typically 25 to 35% too narrow, by our tests.", "With spin–orbit coupling a gap in r²SCAN+rVV10 is usually too narrow, so it needn't be nearer the real one than the gap without."], "structure": {"cell": {"a": 8.584, "b": 4.521, "c": 8.978, "beta": 120.13}, "sites": [["La", "1a", 0, 0, 0], ["La", "1b", 0.3476, 0.5, 0.6819], ["I", "1a", 0.0449, 0, 0.6402], ["I", "1a", 0.4236, 0, 0.4653], ["I", "1a", 0.5937, 0, 0.9667], ["I", "1b", 0.3003, 0.5, 0.0555], ["I", "1b", 0.9902, 0.5, 0.2676], ["Cl", "1b", 0.7948, 0.5, 0.79]], "relaxed_in": "r²SCAN+rVV10", "before_relaxation": {"source": "a calculated one from the Open Quantum Materials Database", "space_group": "Pm", "cell": {"a": 9.001, "b": 4.435, "c": 9.183, "beta": 118.52}, "sites": [["La", "1a", 0, 0, 0], ["La", "1b", 0.3459, 0.5, 0.6915], ["I", "1a", 0.0607, 0, 0.6485], ["I", "1a", 0.4243, 0, 0.4812], ["I", "1a", 0.5933, 0, 0.9629], ["I", "1b", 0.2942, 0.5, 0.0566], ["I", "1b", 0.9955, 0.5, 0.2655], ["Cl", "1b", 0.8175, 0.5, 0.7991]]}}, "values": {"formation_energy_eV_per_atom": -1.925, "energy_above_hull_meV_per_atom": 33, "cohesive_energy_eV_per_atom": 4.05, "band_gap_eV": 2.64, "gap_is_direct": true, "least_direct_gap_eV": 2.64, "density_g_per_cm3": 5.22, "volume_Å3_per_atom": 37.66, "magnetic_order": "none", "formation_energy_with_spin_orbit_eV_per_atom": -1.911, "band_gap_with_spin_orbit_eV": 2.38, "least_direct_gap_with_spin_orbit_eV": 2.38, "dimensions_of_bonding": 3, "is_polar": true, "nearest_neighbours_Å": {"La–Cl": 2.9, "La–I": 3.25}, "neighbours": {"La1": "2 Cl at 2.90 Å (102° apart) and 7 I (6 at 3.27 to 3.44 and 1 at 3.93 Å)", "La2": "8 I at 3.25 to 3.58 Å and 1 Cl at 3.46 Å", "I1, I4 and I5": "3 La at 3.27 to 3.58 Å", "I2": "3 La (2 at 3.25 and 1 at 3.93 Å, the nearest two 88° apart)", "I3": "3 La (2 at 3.27 and 1 at 3.35 Å)", "Cl": "3 La (2 at 2.90 and 1 at 3.46 Å, the nearest two 102° apart)"}, "lowest_mixture_of_other_formulas": [{"formula": "LaI3", "space_group": "Cmcm", "share_of_atoms": 0.75, "formation_energy_eV_per_atom": -1.773, "structure_is_from": "the Materials Project"}, {"formula": "LaICl2", "space_group": "P2_1/m", "share_of_atoms": 0.25, "formation_energy_eV_per_atom": -2.512, "structure_is_from": "OQMD"}], "energy_above_that_mixture_meV_per_atom": 33}, "notes_on_the_results": {"notes": ["Through its 7 I and 2 Cl, La1 shares faces with 2 La, and edges with 6 La. Through its 8 I and 1 Cl, La2 shares faces with 2 La, and edges with 6 La.", "No moments survive from a start with parallel spins.", "The band gap is direct, at Γ."], "on_the_method": {"known_error": "On compounds with a large volume per atom in our tests, it missed measured formation enthalpies by 0.06 eV per atom and volumes by 1.7% on average. Its competing phases and elements may have used any of our builds. Put on one zero, their energies agreed within 0.13 meV per atom in nine of ten, but about one magnetic run in fifty ended in another state."}}, "run_times": {"relaxation_and_ground_state": ["The learned potential PET-MAD, first guess at the structure, which DFT may not use (8 atoms): 11 s on 4 vCPUs (AMD EPYC).", "Our DFT code, r²SCAN+rVV10 single point, 2 runs (8 atoms): 13 s (24 k-points) and 45 s (32 k-points, spin-polarised) on 4 vCPUs (Intel Xeon).", "Our DFT code, r²SCAN+rVV10 relaxation (8 atoms, 32 k-points, 7 steps): 49 s on 4 vCPUs (Intel Xeon).", "Our DFT code, r²SCAN+rVV10 relaxation (8 atoms, 120 k-points, 2 steps): 10 s on 16 vCPUs (Intel Xeon).", "Our DFT code, r²SCAN+rVV10 single point with band energies (8 atoms, 32 k-points, bands at 92 k-points): 13 s on 16 vCPUs (Intel Xeon).", "Our DFT code, r²SCAN+rVV10 single point with band energies (8 atoms, 32 k-points, bands at 5 k-points): 19 s on 4 vCPUs (Intel Xeon).", "Our DFT code, r²SCAN+rVV10+SOC single point with band energies, 2 runs (8 atoms, 24 k-points): 14 s (bands at 11 k-points) and 21 s (with a search for the band edges over many further k-points) on 16 vCPUs (Intel Xeon).", "Together these used 25 vCPU-minutes."]}}